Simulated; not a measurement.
{"formula": "K2B12F12", "space_group": "C2/c", "property": "surface energy and band edges", "of": {"face": "(0 1 0)", "termination": "2 F, with half a plane of K at 0.18 Å and 2 F at 0.99 Å beneath it as cut"}, "method": {"name": "r²SCAN on a slab, with HSE06 for the band edges that are marked so", "program": "dft", "known_error": "In our tests on ten faces, ionisation energies were on average 0.4 eV off in HSE06 and 0.8 in r²SCAN, and up to 1.1 and 1.7 too low (MgO), and seven faces' affinities 0.3 and 0.4 eV off on average, and up to 0.9 and 1.2; the surface energy is untested."}, "notes": ["The band edges are the crystal's own, and leave out the face's states in the gap.", "The cut isn't flat, but goes round some atoms.", "The cut breaks 12.8 K–F (2.64 to 3.32 Å) bonds per nm², for the two new faces together.", "The slab is bare and stoichiometric. A learned potential (PET-OMat) chose its cut and starting positions, from which r²SCAN relaxed it, with its middle held. A reconstruction may have been missed.", "The remaining notes are on the crystal's structure and ground state.", "The gap in r²SCAN is typically 20 to 30% too narrow, by our tests."], "structure": {"cell": {"a": 8.239, "b": 14.244, "c": 11.358, "beta": 93.24}, "sites": [["K", "4a", 0, 0, 0], ["K", "4e", 0, 0.3319, 0.25], ["B", "8f", 0.0329, 0.3298, 0.901], ["B", "8f", 0.0707, 0.2285, 0.8131], ["B", "8f", 0.0709, 0.4307, 0.8124], ["B", "8f", 0.1326, 0.2669, 0.672], ["B", "8f", 0.1332, 0.3921, 0.6713], ["B", "8f", 0.1969, 0.3298, 0.8031], ["F", "8f", 0.0615, 0.3312, 0.0213], ["F", "8f", 0.1217, 0.1429, 0.8595], ["F", "8f", 0.135, 0.487, 0.3604], ["F", "8f", 0.1411, 0.1654, 0.1565], ["F", "8f", 0.2393, 0.2119, 0.6127], ["F", "8f", 0.2454, 0.4436, 0.6128]], "relaxed_in": "r²SCAN", "starting_structure": "a calculated one from the Materials Project", "slab": {"atoms": 156, "thickness_A": 21.4, "surface_cell": {"a": 8.24, "b": 11.36, "gamma": 86.8}}}, "values": {"surface_energy_J_per_m2": 0.16, "ionisation_energy_eV": 6.24, "electron_affinity_eV": 3.19, "ionisation_energy_hse06_eV": 6.91, "electron_affinity_hse06_eV": 2.94, "gap_at_face_eV": 2.87, "filled_surface_states_above_valence_top_eV": 0.17, "tensile_surface_stress_averaged_over_directions_N_per_m": -0.1, "outer_atoms_move_out_from_slab_middle_A": {"F": {"least": -0.09, "greatest": 0.14}}}, "ground_state": {"method": "r²SCAN", "program": "dft", "energy_above_hull_meV_per_atom": 105, "magnetic_order": "none"}, "run_times": {"this_property": ["The learned potential PET-OMat, first guess at the structure, which DFT may not use (52 atoms): 12 s on 4 vCPUs (AMD EPYC).", "The learned potential PET-OMat, screening and relaxations of candidate slabs, 5 runs: from 4.3 min (at most 128 atoms, 1 face) to 8.2 min (at most 128 atoms, 6 faces) on 16 vCPUs (AMD EPYC), summing to 31 min.", "r²SCAN relaxation in a fixed cell, 6 runs (cell with vacuum): from 35 s (104 atoms, 4 k-points, 4 steps) to 6.2 min (260 atoms, 2 k-points, 17 steps) on 16 vCPUs (Intel Xeon), summing to 17 min.", "r²SCAN single point, 17 runs: from 15 s (52 atoms, 3×3×3 k-mesh) to 11 min (104 atoms, 49 k-points, cell with vacuum) on 16 vCPUs, summing to 28 min.", "r²SCAN single point with band energies, 5 runs: from 10 s (52 atoms, 12 k-points, bands at 1 k-point) to 13 min (260 atoms, 6 k-points, bands at 11 k-points, cell with vacuum) on 16 vCPUs (Intel Xeon), summing to 22 min.", "HSE06 single point with band energies (52 atoms, 12 k-points, bands at 3 k-points): 39 s on 32 vCPUs (Intel Xeon).", "HSE06 single point, 3 runs (cell with vacuum): from 3.9 min (104 atoms, 4 k-points) to 5.7 min (156 atoms, 2 k-points) on 16 vCPUs (Intel Xeon), summing to 14 min.", "Together these used 30 vCPU-hours.", "These runs were for 4 cuts of its faces together."]}}